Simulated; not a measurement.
{"material": "amorphous Be₀.₇Mg₀.₃O₁ on GaN", "family": "amorphous insulators on GaN and silicon carbide", "design": {"channel": "GaN", "host": "Be", "guest": "Mg", "share": 0.3, "nitrogen": 0}, "what": "one periodic stack of amorphous Be₀.₇Mg₀.₃O₁ and GaN(0001), with two interfaces", "formula": "Be54Ga120Mg23H18N120O86", "method": "Quenched from the melt with the learned potential PET-MAD, and partly relaxed in r²SCAN with the channel's inner planes held. The barriers use this stack's line-up, HSE06 edges for the channel, and dielectric-dependent PBE0 edges for the vibrating glass. The channel is two mirrored halves, whose backs are capped with hydrogen and face each other across a gap.", "check_against_measurements": {"summary": "Barriers for holes were compared with 18 photoemission values from three groups, mostly of simple oxides on GaN. A change of insulator within one group's values was 0.63 eV off, against 1.03 eV for predicting no change, but among the metal oxides alone it was hardly better than predicting no change. Barriers for electrons failed the same check (1.6 eV off, no better than no change), and oxynitrides, the interface's own dipole and the other properties are unchecked.", "properties": {"barrier for holes": {"bar": "missed, with an error in a change of 0.63 eV, where 0.5 was allowed and predicting no change gives 1.03", "least_change_taken_as_resolved": "0.65 eV"}}, "failed": {"barrier for electrons": "an error in a change of 1.63 eV, against a bar of 0.50 and 1.60 for predicting no change"}}, "known_limit": "Against 12 measured cases on GaN and SiC, ten of this method's conduction edges were within about 0.8 eV, as often high as low. MgO's was about 3 eV too low, and that of an oxide of Al and Ti 1.5 eV too high. So a change in the barrier for electrons between insulators was no better than predicting none.", "caveats": ["By our own rule, a cell is partly crystallised if its cations' strongest Bragg peak is over half a perfect crystal's. Glassy ones have 0.15 to 0.4 of it, and some lie between.", "The hybrid's gaps of these glasses can miss those of real films by about 2 eV either way. Silica's is 9.9 eV against a measured 8.9 (Afanas'ev and Stesmans, 2000), and MgO's barriers on GaN are 2.3 eV for holes and 0.1 for electrons, against a measured 1.2 and 2.8 (Supardan and colleagues, 2019)."], "quench_ps": 15.3, "partly_crystallised": false, "strongest_bragg_peak_of_the_cations": 0.11, "barriers_ev": {"electrons": 2.313, "holes": 1.901}, "r2scan_gap_at_one_k_point_ev": 2.398, "largest_force_left_ev_angstrom": 0.035, "structure_from_learned_potential": {"lattice_angstrom": [[9.567, 5.524, 0.0], [-9.567, 5.524, 0.0], [0.0, 0.0, 45.197]], "sites_fractional": [["Ga", 0.0035, 0.5031, 0.6193], ["Ga", 0.169, 0.8368, 0.6191], ["Ga", 0.0036, 0.9959, 0.6228], ["Ga", 0.1649, 0.3278, 0.6218], ["Ga", 0.3474, 0.6835, 0.623], ["Ga", 0.3419, 0.1675, 0.6225], ["Ga", 0.5029, 0.4993, 0.6237], ["Ga", 0.6727, 0.8334, 0.6185], ["Ga", 0.5101, 0.0124, 0.6174], ["Ga", 0.6743, 0.344, 0.6176], ["Ga", 0.8369, 0.667, 0.6184], ["Ga", 0.8433, 0.1687, 0.6195], ["N", 0.1761, 0.6707, 0.6076], ["N", 0.3381, 0.0034, 0.6059], ["N", 0.1721, 0.1629, 0.6077], ["N", 0.3357, 0.5052, 0.6107], ["N", 0.5094, 0.8417, 0.6057], ["N", 0.5018, 0.3357, 0.6065], ["N", 0.6652, 0.662, 0.6061], ["N", 0.8412, 0.0011, 0.6064], ["N", 0.6797, 0.1778, 0.6053], ["N", 0.84, 0.5051, 0.604], ["N", 0.0021, 0.8337, 0.6051], ["N", 0.0063, 0.3375, 0.606], ["Ga", 0.1683, 0.6672, 0.5637], ["Ga", 0.3335, 0.0012, 0.563], ["Ga", 0.1672, 0.1653, 0.5642], ["Ga", 0.3339, 0.5008, 0.565], ["Ga", 0.5007, 0.8337, 0.5628], ["Ga", 0.4993, 0.3336, 0.5634], ["Ga", 0.6658, 0.6649, 0.5632], ["Ga", 0.8351, 0.0002, 0.5632], ["Ga", 0.669, 0.1686, 0.5625], ["Ga", 0.8343, 0.5009, 0.562], ["Ga", 0.0, 0.8339, 0.5628], ["Ga", 0.001, 0.3339, 0.5631], ["N", 0.0, 0.5, 0.5492], ["N", 0.1667, 0.8333, 0.5492], ["N", 0.0, 0.0, 0.5492], ["N", 0.1667, 0.3333, 0.5492], ["N", 0.3333, 0.6667, 0.5492], ["N", 0.3333, 0.1667, 0.5492], ["N", 0.5, 0.5, 0.5492], ["N", 0.6667, 0.8333, 0.5492], ["N", 0.5, 0.0, 0.5492], ["N", 0.6667, 0.3333, 0.5492], ["N", 0.8333, 0.6667, 0.5492], ["N", 0.8333, 0.1667, 0.5492], ["Ga", 0.0, 0.5, 0.5059], ["Ga", 0.1667, 0.8333, 0.5059], ["Ga", 0.0, 0.0, 0.5059], ["Ga", 0.1667, 0.3333, 0.5059], ["Ga", 0.3333, 0.6667, 0.5059], ["Ga", 0.3333, 0.1667, 0.5059], ["Ga", 0.5, 0.5, 0.5059], ["Ga", 0.6667, 0.8333, 0.5059], ["Ga", 0.5, 0.0, 0.5059], ["Ga", 0.6667, 0.3333, 0.5059], ["Ga", 0.8333, 0.6667, 0.5059], ["Ga", 0.8333, 0.1667, 0.5059], ["N", 0.1667, 0.6667, 0.4917], ["N", 0.3333, 1.0, 0.4917], ["N", 0.1667, 0.1667, 0.4917], ["N", 0.3333, 0.5, 0.4917], ["N", 0.5, 0.8333, 0.4917], ["N", 0.5, 0.3333, 0.4917], ["N", 0.6667, 0.6667, 0.4917], ["N", 0.8333, 1.0, 0.4917], ["N", 0.6667, 0.1667, 0.4917], ["N", 0.8333, 0.5, 0.4917], ["N", 0.0, 0.8333, 0.4917], ["N", 1.0, 0.3333, 0.4917], ["Ga", 0.1667, 0.6667, 0.4484], ["Ga", 0.3333, 1.0, 0.4484], ["Ga", 0.1667, 0.1667, 0.4484], ["Ga", 0.3333, 0.5, 0.4484], ["Ga", 0.5, 0.8333, 0.4484], ["Ga", 0.5, 0.3333, 0.4484], ["Ga", 0.6667, 0.6667, 0.4484], ["Ga", 0.8333, 1.0, 0.4484], ["Ga", 0.6667, 0.1667, 0.4484], ["Ga", 0.8333, 0.5, 0.4484], ["Ga", 0.0, 0.8333, 0.4484], ["Ga", 1.0, 0.3333, 0.4484], ["N", 0.0, 0.5, 0.4342], ["N", 0.1667, 0.8333, 0.4342], ["N", 0.0, 0.0, 0.4342], ["N", 0.1667, 0.3333, 0.4342], ["N", 0.3333, 0.6667, 0.4342], ["N", 0.3333, 0.1667, 0.4342], ["N", 0.5, 0.5, 0.4342], ["N", 0.6667, 0.8333, 0.4342], ["N", 0.5, 0.0, 0.4342], ["N", 0.6667, 0.3333, 0.4342], ["N", 0.8333, 0.6667, 0.4342], ["N", 0.8333, 0.1667, 0.4342], ["Ga", 0.0, 0.5, 0.3909], ["Ga", 0.1667, 0.8333, 0.3909], ["Ga", 0.0, 0.0, 0.3909], ["Ga", 0.1667, 0.3333, 0.3909], ["Ga", 0.3333, 0.6667, 0.3909], ["Ga", 0.3333, 0.1667, 0.3909], ["Ga", 0.5, 0.5, 0.3909], ["Ga", 0.6667, 0.8333, 0.3909], ["Ga", 0.5, 0.0, 0.3909], ["Ga", 0.6667, 0.3333, 0.3909], ["Ga", 0.8333, 0.6667, 0.3909], ["Ga", 0.8333, 0.1667, 0.3909], ["N", 0.1667, 0.6667, 0.3768], ["N", 0.3333, 1.0, 0.3768], ["N", 0.1667, 0.1667, 0.3768], ["N", 0.3333, 0.5, 0.3768], ["N", 0.5, 0.8333, 0.3768], ["N", 0.5, 0.3333, 0.3768], ["N", 0.6667, 0.6667, 0.3768], ["N", 0.8333, 1.0, 0.3768], ["N", 0.6667, 0.1667, 0.3768], ["N", 0.8333, 0.5, 0.3768], ["N", 0.0, 0.8333, 0.3768], ["N", 1.0, 0.3333, 0.3768], ["H", 0.3333, 1.0, 0.3542], ["H", 0.1667, 0.1667, 0.3542], ["H", 0.3333, 0.5, 0.3542], ["H", 0.5, 0.8333, 0.3542], ["H", 0.6667, 0.6667, 0.3542], ["H", 0.6667, 0.1667, 0.3542], ["H", 0.8333, 0.5, 0.3542], ["H", 0.0, 0.8333, 0.3542], ["H", 1.0, 0.3333, 0.3542], ["Ga", 0.9979, 0.4987, 0.9996], ["Ga", 0.1618, 0.8334, 1.0], ["Ga", 0.003, 0.0036, 0.9995], ["Ga", 0.1599, 0.3339, 0.0015], ["Ga", 0.3332, 0.667, 0.007], ["Ga", 0.3298, 0.168, 0.9995], ["Ga", 0.4956, 0.5015, 0.0014], ["Ga", 0.6704, 0.8399, 0.9989], ["Ga", 0.4897, 0.996, 0.997], ["Ga", 0.6677, 0.3359, 0.9994], ["Ga", 0.8263, 0.6663, 0.0029], ["Ga", 0.829, 0.163, 0.9981], ["N", 0.1651, 0.6671, 0.0141], ["N", 0.3277, 0.9998, 0.0138], ["N", 0.1662, 0.1707, 0.0147], ["N", 0.3267, 0.4984, 0.016], ["N", 0.4999, 0.8358, 0.0135], ["N", 0.5, 0.3346, 0.014], ["N", 0.6607, 0.6699, 0.0154], ["N", 0.8355, 0.0024, 0.0141], ["N", 0.6597, 0.162, 0.0121], ["N", 0.8341, 0.5011, 0.0145], ["N", 0.9974, 0.8339, 0.0147], ["N", 0.9917, 0.3311, 0.0144], ["Ga", 0.1649, 0.6667, 0.0581], ["Ga", 0.3332, 0.0004, 0.057], ["Ga", 0.1667, 0.1666, 0.0575], ["Ga", 0.3326, 0.4984, 0.0589], ["Ga", 0.5023, 0.8358, 0.0577], ["Ga", 0.5002, 0.333, 0.0572], ["Ga", 0.6658, 0.6675, 0.0579], ["Ga", 0.8343, 0.0007, 0.057], ["Ga", 0.6659, 0.1659, 0.0562], ["Ga", 0.8332, 0.4995, 0.0576], ["Ga", 1.0, 0.8342, 0.0576], ["Ga", 0.9983, 0.3325, 0.0573], ["N", 0.0, 0.5, 0.0716], ["N", 0.1667, 0.8333, 0.0716], ["N", 0.0, 0.0, 0.0716], ["N", 0.1667, 0.3333, 0.0716], ["N", 0.3333, 0.6667, 0.0716], ["N", 0.3333, 0.1667, 0.0716], ["N", 0.5, 0.5, 0.0716], ["N", 0.6667, 0.8333, 0.0716], ["N", 0.5, 0.0, 0.0716], ["N", 0.6667, 0.3333, 0.0716], ["N", 0.8333, 0.6667, 0.0716], ["N", 0.8333, 0.1667, 0.0716], ["Ga", 0.0, 0.5, 0.1149], ["Ga", 0.1667, 0.8333, 0.1149], ["Ga", 0.0, 0.0, 0.1149], ["Ga", 0.1667, 0.3333, 0.1149], ["Ga", 0.3333, 0.6667, 0.1149], ["Ga", 0.3333, 0.1667, 0.1149], ["Ga", 0.5, 0.5, 0.1149], ["Ga", 0.6667, 0.8333, 0.1149], ["Ga", 0.5, 0.0, 0.1149], ["Ga", 0.6667, 0.3333, 0.1149], ["Ga", 0.8333, 0.6667, 0.1149], ["Ga", 0.8333, 0.1667, 0.1149], ["N", 0.1667, 0.6667, 0.1291], ["N", 0.3333, 1.0, 0.1291], ["N", 0.1667, 0.1667, 0.1291], ["N", 0.3333, 0.5, 0.1291], ["N", 0.5, 0.8333, 0.1291], ["N", 0.5, 0.3333, 0.1291], ["N", 0.6667, 0.6667, 0.1291], ["N", 0.8333, 1.0, 0.1291], ["N", 0.6667, 0.1667, 0.1291], ["N", 0.8333, 0.5, 0.1291], ["N", 0.0, 0.8333, 0.1291], ["N", 1.0, 0.3333, 0.1291], ["Ga", 0.1667, 0.6667, 0.1724], ["Ga", 0.3333, 1.0, 0.1724], ["Ga", 0.1667, 0.1667, 0.1724], ["Ga", 0.3333, 0.5, 0.1724], ["Ga", 0.5, 0.8333, 0.1724], ["Ga", 0.5, 0.3333, 0.1724], ["Ga", 0.6667, 0.6667, 0.1724], ["Ga", 0.8333, 1.0, 0.1724], ["Ga", 0.6667, 0.1667, 0.1724], ["Ga", 0.8333, 0.5, 0.1724], ["Ga", 0.0, 0.8333, 0.1724], ["Ga", 1.0, 0.3333, 0.1724], ["N", 0.0, 0.5, 0.1866], ["N", 0.1667, 0.8333, 0.1866], ["N", 0.0, 0.0, 0.1866], ["N", 0.1667, 0.3333, 0.1866], ["N", 0.3333, 0.6667, 0.1866], ["N", 0.3333, 0.1667, 0.1866], ["N", 0.5, 0.5, 0.1866], ["N", 0.6667, 0.8333, 0.1866], ["N", 0.5, 0.0, 0.1866], ["N", 0.6667, 0.3333, 0.1866], ["N", 0.8333, 0.6667, 0.1866], ["N", 0.8333, 0.1667, 0.1866], ["Ga", 0.0, 0.5, 0.2299], ["Ga", 0.1667, 0.8333, 0.2299], ["Ga", 0.0, 0.0, 0.2299], ["Ga", 0.1667, 0.3333, 0.2299], ["Ga", 0.3333, 0.6667, 0.2299], ["Ga", 0.3333, 0.1667, 0.2299], ["Ga", 0.5, 0.5, 0.2299], ["Ga", 0.6667, 0.8333, 0.2299], ["Ga", 0.5, 0.0, 0.2299], ["Ga", 0.6667, 0.3333, 0.2299], ["Ga", 0.8333, 0.6667, 0.2299], ["Ga", 0.8333, 0.1667, 0.2299], ["N", 0.1667, 0.6667, 0.244], ["N", 0.3333, 1.0, 0.244], ["N", 0.1667, 0.1667, 0.244], ["N", 0.3333, 0.5, 0.244], ["N", 0.5, 0.8333, 0.244], ["N", 0.5, 0.3333, 0.244], ["N", 0.6667, 0.6667, 0.244], ["N", 0.8333, 1.0, 0.244], ["N", 0.6667, 0.1667, 0.244], ["N", 0.8333, 0.5, 0.244], ["N", 0.0, 0.8333, 0.244], ["N", 1.0, 0.3333, 0.244], ["H", 0.3333, 1.0, 0.2666], ["H", 0.1667, 0.1667, 0.2666], ["H", 0.3333, 0.5, 0.2666], ["H", 0.5, 0.8333, 0.2666], ["H", 0.6667, 0.6667, 0.2666], ["H", 0.6667, 0.1667, 0.2666], ["H", 0.8333, 0.5, 0.2666], ["H", 0.0, 0.8333, 0.2666], ["H", 1.0, 0.3333, 0.2666], ["Be", 0.5089, 0.9254, 0.6727], ["O", 0.9697, 0.6397, 0.9155], ["Be", 0.4645, 0.3474, 0.798], ["Be", 0.5931, 0.4625, 0.8946], ["O", 0.4027, 0.4456, 0.817], ["Be", 0.0859, 0.6502, 0.9395], ["Mg", 0.2569, 0.7921, 0.687], ["O", 0.2202, 0.4319, 0.7763], ["Be", 0.0976, 0.432, 0.9435], ["O", 0.6162, 0.01, 0.8556], ["O", 0.4719, 0.5161, 0.9625], ["Be", 0.2825, 0.1141, 0.8378], ["O", 0.7033, 0.401, 0.7514], ["O", 0.5377, 0.0539, 0.657], ["Be", 0.8874, 0.5414, 0.8864], ["O", 0.5843, 0.514, 0.8597], ["Be", 0.8995, 0.2436, 0.7236], ["Be", 0.5449, 0.3241, 0.741], ["O", 0.163, 0.8478, 0.659], ["O", 0.1372, 0.1849, 0.7547], ["O", 0.1533, 0.3453, 0.9607], ["Mg", 0.0407, 0.6523, 0.7338], ["O", 0.4068, 0.7649, 0.6637], ["O", 0.126, 0.7849, 0.8097], ["Be", 0.2972, 0.9224, 0.88], ["O", 0.5362, 0.2879, 0.7072], ["O", 0.9419, 0.1278, 0.7103], ["Be", 0.7283, 0.6632, 0.8777], ["O", 0.0799, 0.4419, 0.8193], ["O", 0.2645, 0.1272, 0.7158], ["Be", 0.5329, 0.9065, 0.8817], ["O", 0.0157, 0.3659, 0.7015], ["Be", 0.0042, 0.4965, 0.6908], ["Be", 0.1174, 0.4785, 0.7858], ["O", 0.1823, 0.2128, 0.91], ["Mg", 0.3252, 0.3543, 0.9423], ["Mg", 0.9674, 0.8161, 0.9451], ["O", 0.7281, 0.1554, 0.8081], ["O", 0.8008, 0.8049, 0.7048], ["O", 0.6241, 0.4733, 0.8045], ["O", 0.4015, 0.674, 0.7975], ["O", 0.1577, 0.611, 0.7059], ["Be", 0.4726, 0.2019, 0.8475], ["Mg", 0.1915, 0.0484, 0.9274], ["Be", 0.1779, 0.4753, 0.7071], ["Mg", 0.9288, 0.8443, 0.7372], ["Be", 0.59, 0.0135, 0.7905], ["O", 0.6855, 0.3488, 0.9585], ["Be", 0.1504, 0.3232, 0.8895], ["O", 0.6974, 0.71, 0.755], ["O", 0.6813, 0.8525, 0.9585], ["O", 0.6474, 0.9063, 0.783], ["Be", 0.9893, 0.2361, 0.6799], ["O", 0.0739, 0.204, 0.8104], ["Be", 0.3436, 0.5182, 0.797], ["Be", 0.8755, 0.9054, 0.8962], ["Be", 0.809, 0.7773, 0.6712], ["O", 0.2859, 0.43, 0.7026], ["Be", 0.1459, 0.2745, 0.7805], ["O", 0.8041, 0.6687, 0.963], ["O", 0.894, 0.5162, 0.8129], ["O", 0.2262, 0.9449, 0.7612], ["O", 0.2341, 0.6973, 0.927], ["Be", 0.0266, 0.0608, 0.8272], ["O", 0.8153, 0.2469, 0.8904], ["Mg", 0.1971, 0.6609, 0.8848], ["O", 0.8753, 0.5135, 0.7062], ["O", 0.6815, 0.3701, 0.6593], ["Be", 0.1046, 0.8457, 0.7801], ["Be", 0.5572, 0.7673, 0.8014], ["Be", 0.4985, 0.0088, 0.9246], ["O", 0.0302, 0.0089, 0.9592], ["Be", 0.6651, 0.7123, 0.7218], ["Be", 0.5729, 0.5584, 0.8251], ["O", 0.7621, 0.8174, 0.8728], ["O", 0.1248, 0.0031, 0.8327], ["O", 0.6828, 0.8108, 0.6588], ["O", 0.8507, 0.0156, 0.9109], ["Mg", 0.6307, 0.6694, 0.945], ["Be", 0.4336, 0.5171, 0.6915], ["O", 0.3678, 0.0336, 0.8533], ["O", 0.8429, 0.1581, 0.6606], ["Mg", 0.7091, 0.2139, 0.6725], ["Mg", 0.7683, 0.2521, 0.9335], ["Be", 0.3913, 0.1333, 0.6966], ["O", 0.1366, 0.8081, 0.9591], ["O", 0.3305, 0.1842, 0.9591], ["Be", 0.9863, 0.4883, 0.8344], ["O", 0.0182, 0.5021, 0.9585], ["O", 0.7485, 0.2332, 0.7153], ["Mg", 0.7487, 0.5783, 0.7733], ["O", 0.0235, 0.2605, 0.8642], ["Mg", 0.2872, 0.7582, 0.7945], ["Be", 0.7578, 0.8417, 0.84], ["Be", 0.68, 0.2619, 0.8868], ["Be", 0.2766, 0.2077, 0.7451], ["O", 0.8272, 0.6541, 0.6595], ["O", 0.4414, 0.9399, 0.8077], ["O", 0.9929, 0.4995, 0.8687], ["O", 0.1069, 0.6023, 0.7727], ["O", 0.5291, 0.6576, 0.7052], ["O", 0.112, 0.2574, 0.6592], ["Be", 0.4413, 0.9433, 0.8428], ["O", 0.68, 0.61, 0.9103], ["Be", 0.5303, 0.3426, 0.6732], ["O", 0.3596, 0.2475, 0.8598], ["Be", 0.2303, 0.9683, 0.7257], ["Be", 0.7517, 0.3781, 0.7201], ["O", 0.082, 0.844, 0.7118], ["Mg", 0.2398, 0.2466, 0.6859], ["O", 0.7293, 0.4209, 0.896], ["Be", 0.2856, 0.8524, 0.9395], ["O", 0.0, 0.8883, 0.9047], ["Be", 0.7391, 0.8586, 0.7665], ["Mg", 0.5669, 0.045, 0.7242], ["Mg", 0.0033, 0.155, 0.9373], ["O", 0.4217, 0.2913, 0.7616], ["Be", 0.1248, 0.8615, 0.8388], ["Be", 0.3936, 0.4082, 0.852], ["O", 0.6331, 0.2593, 0.8515], ["Be", 0.0612, 0.8713, 0.6775], ["O", 0.8629, 0.6504, 0.867], ["O", 0.8672, 0.9935, 0.8315], ["Mg", 0.7767, 0.5261, 0.9348], ["O", 0.5825, 0.1619, 0.9133], ["O", 0.4579, 0.3531, 0.9112], ["Mg", 0.824, 0.0865, 0.872], ["O", 0.3757, 0.1945, 0.6637], ["O", 0.579, 0.9288, 0.9136], ["O", 0.4911, 0.4637, 0.665], ["Mg", 0.5022, 0.2421, 0.9376], ["Mg", 0.7325, 0.4712, 0.8398], ["Be", 0.98, 0.121, 0.7443], ["Mg", 0.8561, 0.0885, 0.7942], ["O", 0.9622, 0.501, 0.6582], ["Be", 0.7136, 0.9599, 0.9324], ["Mg", 0.3996, 0.0729, 0.7827], ["Mg", 0.8051, 0.981, 0.6857], ["O", 0.6454, 0.7236, 0.8203], ["O", 0.6036, 0.9257, 0.6978], ["O", 0.3793, 0.8262, 0.8694], ["Mg", 0.7544, 0.2671, 0.772], ["O", 0.5679, 0.0967, 0.7638], ["O", 0.2991, 0.4194, 0.8759], ["O", 0.3148, 0.9657, 0.9135], ["O", 0.8318, 0.1513, 0.9573], ["Be", 0.9988, 0.7623, 0.8878], ["Be", 0.5539, 0.7718, 0.6826], ["Be", 0.3256, 0.2934, 0.8904], ["O", 0.4114, 0.1983, 0.8133], ["Be", 0.9707, 0.3544, 0.884], ["Be", 0.6658, 0.1484, 0.8382], ["O", 0.9684, 0.9319, 0.6626], ["O", 0.8912, 0.9732, 0.7613], ["O", 0.439, 0.9627, 0.958], ["O", 0.9126, 0.23, 0.7589], ["Be", 0.0071, 0.6353, 0.7936], ["O", 0.0767, 0.3875, 0.9111], ["Be", 0.8342, 0.5216, 0.6705], ["O", 0.3727, 0.9815, 0.7077], ["O", 0.1393, 0.8073, 0.8696], ["O", 0.9588, 0.7215, 0.7674], ["Be", 0.0747, 0.3115, 0.833]]}, "structure_after_r2scan": {"lattice_angstrom": [[9.567, 5.524, 0.0], [-9.567, 5.524, 0.0], [0.0, 0.0, 45.197]], "sites_fractional": [["Ga", 0.0024, 0.5012, 0.6195], ["Ga", 0.1677, 0.8347, 0.6193], ["Ga", 0.0022, 0.9937, 0.623], ["Ga", 0.1632, 0.3253, 0.6221], ["Ga", 0.3462, 0.6813, 0.6231], ["Ga", 0.3401, 0.1651, 0.6225], ["Ga", 0.5014, 0.4968, 0.6238], ["Ga", 0.6714, 0.8309, 0.6187], ["Ga", 0.5087, 0.01, 0.6175], ["Ga", 0.6729, 0.3419, 0.6179], ["Ga", 0.8359, 0.6651, 0.6187], ["Ga", 0.8419, 0.1665, 0.6198], ["N", 0.1747, 0.6688, 0.6077], ["N", 0.337, 0.0013, 0.606], ["N", 0.1709, 0.1611, 0.6077], ["N", 0.3346, 0.503, 0.6107], ["N", 0.5086, 0.8398, 0.6058], ["N", 0.5008, 0.3337, 0.6065], ["N", 0.6644, 0.66, 0.6061], ["N", 0.8399, 0.999, 0.6066], ["N", 0.6784, 0.1759, 0.6055], ["N", 0.8389, 0.5033, 0.6042], ["N", 0.001, 0.8319, 0.6052], ["N", 0.005, 0.3354, 0.6062], ["Ga", 0.1682, 0.667, 0.5639], ["Ga", 0.3333, 0.001, 0.5631], ["Ga", 0.167, 0.165, 0.5643], ["Ga", 0.3336, 0.5006, 0.5651], ["Ga", 0.5007, 0.8336, 0.5629], ["Ga", 0.4992, 0.3335, 0.5635], ["Ga", 0.6657, 0.6646, 0.5633], ["Ga", 0.835, 1.0, 0.5634], ["Ga", 0.669, 0.1685, 0.5627], ["Ga", 0.8341, 0.5008, 0.5622], ["Ga", 0.9999, 0.8337, 0.5629], ["Ga", 0.0009, 0.3338, 0.5633], ["N", 0.0, 0.5, 0.5492], ["N", 0.1667, 0.8333, 0.5492], ["N", 0.0, 0.0, 0.5492], ["N", 0.1667, 0.3333, 0.5492], ["N", 0.3333, 0.6667, 0.5492], ["N", 0.3333, 0.1667, 0.5492], ["N", 0.5, 0.5, 0.5492], ["N", 0.6667, 0.8333, 0.5492], ["N", 0.5, 0.0, 0.5492], ["N", 0.6667, 0.3333, 0.5492], ["N", 0.8333, 0.6667, 0.5492], ["N", 0.8333, 0.1667, 0.5492], ["Ga", 0.0, 0.5, 0.5059], ["Ga", 0.1667, 0.8333, 0.5059], ["Ga", 0.0, 0.0, 0.5059], ["Ga", 0.1667, 0.3333, 0.5059], ["Ga", 0.3333, 0.6667, 0.5059], ["Ga", 0.3333, 0.1667, 0.5059], ["Ga", 0.5, 0.5, 0.5059], ["Ga", 0.6667, 0.8333, 0.5059], ["Ga", 0.5, 0.0, 0.5059], ["Ga", 0.6667, 0.3333, 0.5059], ["Ga", 0.8333, 0.6667, 0.5059], ["Ga", 0.8333, 0.1667, 0.5059], ["N", 0.1667, 0.6667, 0.4917], ["N", 0.3333, 1.0, 0.4917], ["N", 0.1667, 0.1667, 0.4917], ["N", 0.3333, 0.5, 0.4917], ["N", 0.5, 0.8333, 0.4917], ["N", 0.5, 0.3333, 0.4917], ["N", 0.6667, 0.6667, 0.4917], ["N", 0.8333, 1.0, 0.4917], ["N", 0.6667, 0.1667, 0.4917], ["N", 0.8333, 0.5, 0.4917], ["N", 0.0, 0.8333, 0.4917], ["N", 1.0, 0.3333, 0.4917], ["Ga", 0.1667, 0.6667, 0.4484], ["Ga", 0.3333, 1.0, 0.4484], ["Ga", 0.1667, 0.1667, 0.4484], ["Ga", 0.3333, 0.5, 0.4484], ["Ga", 0.5, 0.8333, 0.4484], ["Ga", 0.5, 0.3333, 0.4484], ["Ga", 0.6667, 0.6667, 0.4484], ["Ga", 0.8333, 1.0, 0.4484], ["Ga", 0.6667, 0.1667, 0.4484], ["Ga", 0.8333, 0.5, 0.4484], ["Ga", 0.0, 0.8333, 0.4484], ["Ga", 1.0, 0.3333, 0.4484], ["N", 0.0, 0.5, 0.4342], ["N", 0.1667, 0.8333, 0.4342], ["N", 0.0, 0.0, 0.4342], ["N", 0.1667, 0.3333, 0.4342], ["N", 0.3333, 0.6667, 0.4342], ["N", 0.3333, 0.1667, 0.4342], ["N", 0.5, 0.5, 0.4342], ["N", 0.6667, 0.8333, 0.4342], ["N", 0.5, 0.0, 0.4342], ["N", 0.6667, 0.3333, 0.4342], ["N", 0.8333, 0.6667, 0.4342], ["N", 0.8333, 0.1667, 0.4342], ["Ga", 0.0, 0.5, 0.3909], ["Ga", 0.1667, 0.8333, 0.3909], ["Ga", 0.0, 0.0, 0.3909], ["Ga", 0.1667, 0.3333, 0.3909], ["Ga", 0.3333, 0.6667, 0.3909], ["Ga", 0.3333, 0.1667, 0.3909], ["Ga", 0.5, 0.5, 0.3909], ["Ga", 0.6667, 0.8333, 0.3909], ["Ga", 0.5, 0.0, 0.3909], ["Ga", 0.6667, 0.3333, 0.3909], ["Ga", 0.8333, 0.6667, 0.3909], ["Ga", 0.8333, 0.1667, 0.3909], ["N", 0.1667, 0.6667, 0.3768], ["N", 0.3333, 1.0, 0.3768], ["N", 0.1667, 0.1667, 0.3768], ["N", 0.3333, 0.5, 0.3768], ["N", 0.5, 0.8333, 0.3768], ["N", 0.5, 0.3333, 0.3768], ["N", 0.6667, 0.6667, 0.3768], ["N", 0.8333, 1.0, 0.3768], ["N", 0.6667, 0.1667, 0.3768], ["N", 0.8333, 0.5, 0.3768], ["N", 0.0, 0.8333, 0.3768], ["N", 1.0, 0.3333, 0.3768], ["H", 0.3333, 1.0, 0.3542], ["H", 0.1667, 0.1667, 0.3542], ["H", 0.3333, 0.5, 0.3542], ["H", 0.5, 0.8333, 0.3542], ["H", 0.6667, 0.6667, 0.3542], ["H", 0.6667, 0.1667, 0.3542], ["H", 0.8333, 0.5, 0.3542], ["H", 0.0, 0.8333, 0.3542], ["H", 1.0, 0.3333, 0.3542], ["Ga", 0.9966, 0.4972, 0.9998], ["Ga", 0.1601, 0.8312, 0.9998], ["Ga", 0.0015, 0.002, 0.9994], ["Ga", 0.1582, 0.3327, 0.0016], ["Ga", 0.3323, 0.6659, 0.0066], ["Ga", 0.3281, 0.1665, 0.9994], ["Ga", 0.4936, 0.4989, 0.0017], ["Ga", 0.6683, 0.8387, 0.9987], ["Ga", 0.4868, 0.9931, 0.9969], ["Ga", 0.6661, 0.3341, 0.9995], ["Ga", 0.8241, 0.6644, 0.0028], ["Ga", 0.8288, 0.1637, 0.9986], ["N", 0.1641, 0.6659, 0.0141], ["N", 0.3258, 0.9981, 0.0138], ["N", 0.1647, 0.1693, 0.0147], ["N", 0.3254, 0.4974, 0.016], ["N", 0.4988, 0.8347, 0.0137], ["N", 0.4984, 0.3325, 0.0141], ["N", 0.6589, 0.6688, 0.0153], ["N", 0.834, 0.001, 0.0139], ["N", 0.6578, 0.1603, 0.0122], ["N", 0.8325, 0.4997, 0.0145], ["N", 0.9957, 0.8322, 0.0146], ["N", 0.9916, 0.3312, 0.0149], ["Ga", 0.1649, 0.6666, 0.0579], ["Ga", 0.3328, 0.0002, 0.0568], ["Ga", 0.1665, 0.1666, 0.0574], ["Ga", 0.3324, 0.4984, 0.0588], ["Ga", 0.5021, 0.8357, 0.0575], ["Ga", 0.5, 0.3326, 0.0571], ["Ga", 0.6655, 0.6676, 0.0577], ["Ga", 0.834, 0.0005, 0.0569], ["Ga", 0.6654, 0.1655, 0.0561], ["Ga", 0.8331, 0.4995, 0.0575], ["Ga", 0.9998, 0.834, 0.0574], ["Ga", 0.9984, 0.3326, 0.0575], ["N", 0.0, 0.5, 0.0716], ["N", 0.1667, 0.8333, 0.0716], ["N", 0.0, 0.0, 0.0716], ["N", 0.1667, 0.3333, 0.0716], ["N", 0.3333, 0.6667, 0.0716], ["N", 0.3333, 0.1667, 0.0716], ["N", 0.5, 0.5, 0.0716], ["N", 0.6667, 0.8333, 0.0716], ["N", 0.5, 0.0, 0.0716], ["N", 0.6667, 0.3333, 0.0716], ["N", 0.8333, 0.6667, 0.0716], ["N", 0.8333, 0.1667, 0.0716], ["Ga", 0.0, 0.5, 0.1149], ["Ga", 0.1667, 0.8333, 0.1149], ["Ga", 0.0, 0.0, 0.1149], ["Ga", 0.1667, 0.3333, 0.1149], ["Ga", 0.3333, 0.6667, 0.1149], ["Ga", 0.3333, 0.1667, 0.1149], ["Ga", 0.5, 0.5, 0.1149], ["Ga", 0.6667, 0.8333, 0.1149], ["Ga", 0.5, 0.0, 0.1149], ["Ga", 0.6667, 0.3333, 0.1149], ["Ga", 0.8333, 0.6667, 0.1149], ["Ga", 0.8333, 0.1667, 0.1149], ["N", 0.1667, 0.6667, 0.1291], ["N", 0.3333, 1.0, 0.1291], ["N", 0.1667, 0.1667, 0.1291], ["N", 0.3333, 0.5, 0.1291], ["N", 0.5, 0.8333, 0.1291], ["N", 0.5, 0.3333, 0.1291], ["N", 0.6667, 0.6667, 0.1291], ["N", 0.8333, 1.0, 0.1291], ["N", 0.6667, 0.1667, 0.1291], ["N", 0.8333, 0.5, 0.1291], ["N", 0.0, 0.8333, 0.1291], ["N", 1.0, 0.3333, 0.1291], ["Ga", 0.1667, 0.6667, 0.1724], ["Ga", 0.3333, 1.0, 0.1724], ["Ga", 0.1667, 0.1667, 0.1724], ["Ga", 0.3333, 0.5, 0.1724], ["Ga", 0.5, 0.8333, 0.1724], ["Ga", 0.5, 0.3333, 0.1724], ["Ga", 0.6667, 0.6667, 0.1724], ["Ga", 0.8333, 1.0, 0.1724], ["Ga", 0.6667, 0.1667, 0.1724], ["Ga", 0.8333, 0.5, 0.1724], ["Ga", 0.0, 0.8333, 0.1724], ["Ga", 1.0, 0.3333, 0.1724], ["N", 0.0, 0.5, 0.1866], ["N", 0.1667, 0.8333, 0.1866], ["N", 0.0, 0.0, 0.1866], ["N", 0.1667, 0.3333, 0.1866], ["N", 0.3333, 0.6667, 0.1866], ["N", 0.3333, 0.1667, 0.1866], ["N", 0.5, 0.5, 0.1866], ["N", 0.6667, 0.8333, 0.1866], ["N", 0.5, 0.0, 0.1866], ["N", 0.6667, 0.3333, 0.1866], ["N", 0.8333, 0.6667, 0.1866], ["N", 0.8333, 0.1667, 0.1866], ["Ga", 0.0, 0.5, 0.2299], ["Ga", 0.1667, 0.8333, 0.2299], ["Ga", 0.0, 0.0, 0.2299], ["Ga", 0.1667, 0.3333, 0.2299], ["Ga", 0.3333, 0.6667, 0.2299], ["Ga", 0.3333, 0.1667, 0.2299], ["Ga", 0.5, 0.5, 0.2299], ["Ga", 0.6667, 0.8333, 0.2299], ["Ga", 0.5, 0.0, 0.2299], ["Ga", 0.6667, 0.3333, 0.2299], ["Ga", 0.8333, 0.6667, 0.2299], ["Ga", 0.8333, 0.1667, 0.2299], ["N", 0.1667, 0.6667, 0.244], ["N", 0.3333, 1.0, 0.244], ["N", 0.1667, 0.1667, 0.244], ["N", 0.3333, 0.5, 0.244], ["N", 0.5, 0.8333, 0.244], ["N", 0.5, 0.3333, 0.244], ["N", 0.6667, 0.6667, 0.244], ["N", 0.8333, 1.0, 0.244], ["N", 0.6667, 0.1667, 0.244], ["N", 0.8333, 0.5, 0.244], ["N", 0.0, 0.8333, 0.244], ["N", 1.0, 0.3333, 0.244], ["H", 0.3333, 1.0, 0.2666], ["H", 0.1667, 0.1667, 0.2666], ["H", 0.3333, 0.5, 0.2666], ["H", 0.5, 0.8333, 0.2666], ["H", 0.6667, 0.6667, 0.2666], ["H", 0.6667, 0.1667, 0.2666], ["H", 0.8333, 0.5, 0.2666], ["H", 0.0, 0.8333, 0.2666], ["H", 1.0, 0.3333, 0.2666], ["Be", 0.5059, 0.9206, 0.6728], ["O", 0.9625, 0.6326, 0.9155], ["Be", 0.4562, 0.338, 0.7981], ["Be", 0.584, 0.4571, 0.8944], ["O", 0.3938, 0.4373, 0.8168], ["Be", 0.0785, 0.6421, 0.9395], ["Mg", 0.2529, 0.7867, 0.6872], ["O", 0.2104, 0.4227, 0.7763], ["Be", 0.0859, 0.4213, 0.9439], ["O", 0.6052, 0.0, 0.8553], ["O", 0.4676, 0.5065, 0.9627], ["Be", 0.272, 0.1053, 0.8377], ["O", 0.6978, 0.3948, 0.7514], ["O", 0.5355, 0.0494, 0.6572], ["Be", 0.8787, 0.5334, 0.8864], ["O", 0.5776, 0.5084, 0.8597], ["Be", 0.8944, 0.2377, 0.724], ["Be", 0.5393, 0.3177, 0.7409], ["O", 0.1594, 0.8426, 0.6591], ["O", 0.1303, 0.1763, 0.7551], ["O", 0.1496, 0.3422, 0.961], ["Mg", 0.0366, 0.6473, 0.7342], ["O", 0.4036, 0.7607, 0.6637], ["O", 0.1187, 0.776, 0.81], ["Be", 0.2875, 0.9118, 0.8797], ["O", 0.528, 0.2817, 0.7072], ["O", 0.9377, 0.123, 0.7105], ["Be", 0.7203, 0.6558, 0.8775], ["O", 0.0711, 0.4335, 0.8197], ["O", 0.2571, 0.1195, 0.7157], ["Be", 0.5194, 0.8933, 0.8806], ["O", 0.012, 0.3611, 0.702], ["Be", 0.0017, 0.4921, 0.6912], ["Be", 0.1083, 0.4694, 0.7861], ["O", 0.1736, 0.2054, 0.9101], ["Mg", 0.3173, 0.3494, 0.9422], ["Mg", 0.9621, 0.8103, 0.945], ["O", 0.72, 0.1482, 0.8084], ["O", 0.7967, 0.7995, 0.7051], ["O", 0.6153, 0.4629, 0.8048], ["O", 0.3934, 0.6655, 0.797], ["O", 0.1548, 0.6061, 0.7064], ["Be", 0.4619, 0.1927, 0.8476], ["Mg", 0.1867, 0.0427, 0.9275], ["Be", 0.1741, 0.4697, 0.7081], ["Mg", 0.9243, 0.8389, 0.7377], ["Be", 0.5816, 0.0056, 0.7905], ["O", 0.6806, 0.3448, 0.9587], ["Be", 0.1381, 0.3132, 0.8895], ["O", 0.6915, 0.7024, 0.7552], ["O", 0.6707, 0.8448, 0.9581], ["O", 0.639, 0.8984, 0.783], ["Be", 0.9857, 0.2323, 0.6802], ["O", 0.0656, 0.1957, 0.8107], ["Be", 0.3356, 0.5098, 0.7965], ["Be", 0.8654, 0.8965, 0.8962], ["Be", 0.8053, 0.7722, 0.6715], ["O", 0.282, 0.4245, 0.703], ["Be", 0.1378, 0.2657, 0.7809], ["O", 0.7986, 0.6639, 0.9631], ["O", 0.8854, 0.5087, 0.813], ["O", 0.2188, 0.9373, 0.7613], ["O", 0.2259, 0.6876, 0.9269], ["Be", 0.0167, 0.0512, 0.827], ["O", 0.8028, 0.2354, 0.8904], ["Mg", 0.187, 0.6501, 0.8848], ["O", 0.8722, 0.5084, 0.7065], ["O", 0.6783, 0.366, 0.6596], ["Be", 0.098, 0.8395, 0.7807], ["Be", 0.5488, 0.7587, 0.8011], ["Be", 0.4843, 0.9999, 0.9242], ["O", 0.0245, 0.0032, 0.9591], ["Be", 0.6607, 0.7052, 0.722], ["Be", 0.5643, 0.5498, 0.8251], ["O", 0.7521, 0.8095, 0.8728], ["O", 0.1147, 0.9933, 0.8326], ["O", 0.6802, 0.8064, 0.6589], ["O", 0.837, 0.0042, 0.9112], ["Mg", 0.6232, 0.6612, 0.9452], ["Be", 0.4293, 0.5114, 0.6915], ["O", 0.3579, 0.0245, 0.8534], ["O", 0.8398, 0.1551, 0.6609], ["Mg", 0.7052, 0.2095, 0.6728], ["Mg", 0.7591, 0.2424, 0.9337], ["Be", 0.3854, 0.1277, 0.6968], ["O", 0.1301, 0.8015, 0.9591], ["O", 0.3264, 0.18, 0.959], ["Be", 0.9766, 0.4792, 0.8345], ["O", 0.0131, 0.4977, 0.9589], ["O", 0.7438, 0.2278, 0.7155], ["Mg", 0.7418, 0.5708, 0.7741], ["O", 0.0114, 0.2496, 0.8643], ["Mg", 0.2792, 0.7495, 0.7946], ["Be", 0.748, 0.8328, 0.8398], ["Be", 0.6693, 0.2538, 0.887], ["Be", 0.2694, 0.1994, 0.7452], ["O", 0.8258, 0.6504, 0.6597], ["O", 0.4326, 0.9322, 0.8074], ["O", 0.9815, 0.4886, 0.8689], ["O", 0.0981, 0.5931, 0.7729], ["O", 0.5256, 0.652, 0.7051], ["O", 0.1085, 0.2536, 0.6594], ["Be", 0.4303, 0.9345, 0.8423], ["O", 0.673, 0.6042, 0.9104], ["Be", 0.5254, 0.337, 0.6733], ["O", 0.3481, 0.2389, 0.8597], ["Be", 0.2242, 0.9614, 0.7259], ["Be", 0.7506, 0.3738, 0.7207], ["O", 0.0767, 0.837, 0.7119], ["Mg", 0.2348, 0.2406, 0.6861], ["O", 0.7205, 0.4132, 0.8962], ["Be", 0.2774, 0.8414, 0.9395], ["O", 0.9909, 0.8809, 0.9046], ["Be", 0.7318, 0.8506, 0.7668], ["Mg", 0.5617, 0.0384, 0.7245], ["Mg", 0.9925, 0.1465, 0.9373], ["O", 0.4151, 0.2818, 0.7616], ["Be", 0.1153, 0.8524, 0.839], ["Be", 0.3783, 0.3977, 0.8514], ["O", 0.6222, 0.2504, 0.8517], ["Be", 0.0571, 0.8657, 0.6777], ["O", 0.8553, 0.6433, 0.867], ["O", 0.8576, 0.9839, 0.8314], ["Mg", 0.7713, 0.5207, 0.9348], ["O", 0.5723, 0.1546, 0.9139], ["O", 0.4483, 0.3485, 0.9107], ["Mg", 0.8119, 0.0759, 0.8719], ["O", 0.3711, 0.1893, 0.6637], ["O", 0.5631, 0.9164, 0.9126], ["O", 0.4868, 0.4584, 0.665], ["Mg", 0.4988, 0.2438, 0.9374], ["Mg", 0.7235, 0.4625, 0.8402], ["Be", 0.9732, 0.1143, 0.7447], ["Mg", 0.8465, 0.0797, 0.7944], ["O", 0.9601, 0.497, 0.6585], ["Be", 0.6939, 0.9376, 0.9301], ["Mg", 0.3926, 0.0666, 0.7825], ["Mg", 0.8028, 0.9765, 0.6857], ["O", 0.6375, 0.7148, 0.8199], ["O", 0.6004, 0.9208, 0.6979], ["O", 0.367, 0.8136, 0.8681], ["Mg", 0.7474, 0.2601, 0.7724], ["O", 0.5617, 0.0909, 0.7639], ["O", 0.2858, 0.4107, 0.8754], ["O", 0.3084, 0.9554, 0.9134], ["O", 0.8386, 0.1613, 0.9584], ["Be", 0.9902, 0.7549, 0.8877], ["Be", 0.5518, 0.7675, 0.6827], ["Be", 0.3156, 0.2872, 0.8901], ["O", 0.4017, 0.1892, 0.8134], ["Be", 0.958, 0.3431, 0.8841], ["Be", 0.6556, 0.1399, 0.8384], ["O", 0.9657, 0.9281, 0.6629], ["O", 0.8832, 0.9662, 0.7613], ["O", 0.4301, 0.9509, 0.9582], ["O", 0.9056, 0.2231, 0.7592], ["Be", 0.9997, 0.6277, 0.7939], ["O", 0.0627, 0.3744, 0.9116], ["Be", 0.8315, 0.517, 0.6707], ["O", 0.368, 0.9759, 0.7079], ["O", 0.1295, 0.7985, 0.8697], ["O", 0.9525, 0.7152, 0.7679], ["Be", 0.0654, 0.3026, 0.8333]]}, "definitions": "The barrier for holes is the channel's valence edge less the insulator's, and that for electrons is the insulator's conduction edge less the channel's. By our own rule, the glass's valence edge passes over one filled level for every 20 anions, which in oxides usually puts it 0.2 to 0.7 eV under the highest, and with nitrogen can put it further. Its conduction edge passes over up to as many empty levels that are spread over fewer than ten atoms.", "run_times": ["r²SCAN and HSE06 on the channel's crystal (4 atoms): 11 s on 16 vCPUs (Intel Xeon).", "melt, quench and vibrations of the glass with PET-MAD, 6 runs (146 atoms): 2,640 to 3,391 s each on 4 vCPUs (AMD EPYC).", "r²SCAN relaxation of the glass in the DFT code, 6 runs (146 atoms): 229 to 534 s each on 16 vCPUs (AMD EPYC, Intel Xeon).", "levels of the glass in the DFT code, once with HSE06 and twice with dielectric-dependent PBE0, 6 runs (146 atoms): 226 to 505 s each on 16 vCPUs (AMD EPYC, Intel Xeon).", "melt and quench of the insulator on the channel with PET-MAD, 10 runs (331 atoms): 996 to 1,962 s each on 16 vCPUs (AMD EPYC, Intel Xeon).", "r²SCAN relaxation of the stack in the DFT code, 10 runs (421 atoms): 362 to 646 s each on 16 vCPUs (AMD EPYC, Intel Xeon)."]}